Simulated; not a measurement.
{"formula": "TeSe5", "space_group": "C2", "property": "point defect", "of": {"defect": "P on Se's site", "site": ["Se", "2b", 0, 0.9516, 0.5]}, "method": {"name": "HSE06 supercell at one k-point, with the atoms held where r²SCAN+rVV10 left them after a search in PBEsol, and corrected for its size", "program": "VASP 6.6.1, with our DFT code for the band gap and the permittivities, and pydefect 0.10.1 for the correction", "known_error": "Only two deep acceptors' levels were checked, which were 0.06 and 0.13 eV deeper than measured."}, "notes": ["Charges from +1 to −1 were calculated, in a supercell of 48 atoms whose images lie 11.4 Å apart. There, at one mean-value k-point, away from Γ, VASP relaxed eleven defect structures with PBEsol, and then, with r²SCAN+rVV10, the best at each charge that the defect held. A relaxation stops, often at its first step in the second functional, once it is predicted to gain under 4 meV more in the first or 8 meV in the second, and that gain is counted. One that runs out of steps may have up to 50 meV left. The size correction (after Kumagai and Oba) uses a static permittivity of 12.1 to 19.0 by axis. Of three sites it is on the one that is lowest at a charge of −1, by 0.11 and 0.17 eV in PBEsol. Its other charges were started only there, and on another site its levels may differ. Of the five sites that Se has, only three were calculated.", "Only the nearest neighbours are listed, so longer bonds may be left out.", "The remaining notes are on the crystal's structure and ground state.", "Without spin–orbit coupling, a narrow gap in r²SCAN+rVV10 of a compound of Sb, Te, Hg or Tl can be too wide as well as too narrow."], "caution": "Some of these results are doubtful; see the notes after them.", "structure": {"cell": {"a": 7.542, "b": 4.278, "c": 10.382, "beta": 90.66}, "sites": [["Te", "2a", 0, 0, 0], ["Se", "2b", 0, 0.9516, 0.5], ["Se", "4c", 0.1146, 0.6126, 0.3391], ["Se", "4c", 0.1149, 0.6164, 0.824]], "relaxed_in": "r²SCAN+rVV10", "starting_structure": "a calculated one, made by putting other elements into a structure from the Materials Project or the Crystallography Open Database and relaxing it with the learned potential PET-OMat"}, "values": {"host_band_gap_eV": 1.38, "stable_charges": [1, -1], "transition_levels": [{"charges": "+1/-1", "above_valence_band_eV": 0.52, "below_conduction_band_eV": 0.86}]}, "ground_state": {"method": "r²SCAN+rVV10", "program": "our DFT code", "energy_above_hull_meV_per_atom": 1, "magnetic_order": "none"}, "notes_on_the_results": {"notes": ["VASP then ran HSE06 on two of the defect's structures and on the perfect cell, with the atoms held. Those are the states that were stable in r²SCAN or might become so, and the hybrid hasn't tested any other charge. The valence-band top is the perfect cell's highest level, moved by r²SCAN's step from its k-point to the true top, and the gap of 1.4 eV is HSE06's by our DFT code. These values leave out spin–orbit coupling, which narrows the ground state's gap by 0.03 eV.", "As the Fermi level rises through the gap, the defect's charge goes from +1 to −1. (+1/−1) lies 0.52 eV above the valence-band top and 0.86 eV below the conduction-band bottom. It takes more than one electron at once (negative U), and there the charge 0 lies 0.50 eV higher by a hydrogen-like estimate.", "Counting from the valence-band top, the study from r²SCAN+rVV10's energies, in the same gap, has (+1/−1) at 0.37 eV. Not all of that study's levels are settled.", "At a charge of −1, it has 3 Se at 2.30 to 2.63 Å, where Se had 2 Se at 2.38 Å. At a charge of +1, it has 3 Se at 2.31 to 2.35 Å, where Se had 2 Se at 2.38 Å, and 2 Se atoms have moved 0.8 to 0.9 Å off their sites.", "The remaining notes are on the crystal's structure and ground state.", "The crystal's relaxation began in space group P1 with 6 atoms in the primitive cell, and ended within 0.03 Å of the higher symmetry of space group C2."]}, "run_times": {"this_property": ["Our DFT code, r²SCAN single point, 2 runs (6 atoms): 14 s (60 k-points) and 28 s (252 k-points) on 4 vCPUs (Intel Xeon).", "Our DFT code, r²SCAN single point with band energies, 5 runs (6 atoms): from 8 s (60 k-points, bands at 15 k-points) to 53 s (60 k-points, bands at 166 k-points) on 4 vCPUs, summing to 2.1 min.", "Our DFT code, HSE06 single point with band energies (6 atoms, 96 k-points, bands at 7 k-points): 2.3 min on 16 vCPUs (Intel Xeon).", "Our DFT code, r²SCAN DFPT Γ-point phonons, permittivity and Born charges with their ground state (6 atoms, 168 k-points, 1,014-point k-mesh for the density and further k-points of its own for the field's response): 5.0 min on 16 vCPUs (Intel Xeon).", "pydefect, finite-size charge corrections, 12 runs: 2 to 3 s each on 4 vCPUs (AMD EPYC), summing to 28 s.", "Its runs, timed or not, include those on the perfect crystal, and the semilocal search for the defect's structures."]}}